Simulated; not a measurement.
{"film": "amorphous In–Ga oxide (In:Ga = 1:2)", "defect": "an oxygen vacancy", "method": "Plane-wave PAW DFT in VASP 6.6.1, with the potentials In_d, Ga_d_GW, Zn, O and H, at 450 eV, in a periodic amorphous cell of about 72 metal atoms, made self-consistent at the one k-point (¼, ¼, ¼). Each run begins with a rough one in PBEsol, which in a charged cell gives a BRMIX warning, as it starts from neutral atoms. Every run is a single point at a structure that r²SCAN relaxed in our DFT code, in a cell that a learned potential had quenched. A defect's structure is a minimum from a search about one site. It needn't be the lowest there, nor its charge the stable one. The cell has one defect for about 100 O, and a uniform background cancels any charge. Its O are matched to the perfect film's by the least movement, which also names any vacant site, and a distance from the defect is from the nearest of that site and its H. The O K edge is the absorption of X-rays by one O's 1s electron, in the dipole approximation, as the mean of three polarisations. The cell is made self-consistent, without spin, with a whole 1s electron or half of one taken from that O and from the cell, in the meta-GGA r²SCAN or LAK. With that density held, the empty levels are found at four special k-points. A line's energy is its level, plus the cost in total energy of the whole hole in the same functional, plus one constant for each method, which puts crystalline ZnO's highest peak at 537.6 eV, the median of seven published spectra, which span 1.1 eV. Lines are Gaussians, 1 eV wide at half height, and there are no vibrations or excitations of a second electron. Everything is for 528 to 548 eV. The edge is where the cross-section first reaches 0.25 Mb, the mean energy is weighted by it, and a peak is a maximum that stands out by 3% of the highest. An initial-state shift is the depth of r²SCAN's 1s level with no hole, less the mean in the perfect cell. For that, the levels of the half of the atoms that lie furthest from the defect are aligned with the perfect cell's. The O is the hydroxyl's, or at a vacancy the one within 4 Å whose level the vacancy changes most, up or down. It's compared with the O at the same site of the perfect film. A film's spectrum would be the mean over all its O. The initial-state shifts aren't corrected for the charged defect's periodic images or background. In, Ga and Zn count as bonded to O within 2.65, 2.35 and 2.5 Å, and to H within 2.45, 2.2 and 2.25, and H to O within 1.3.", "film's_making": "The film is modelled by 8 cubic, periodic and stoichiometric cells of 180 atoms, with no surface and no hydrogen of their own. A learned potential cooled each from a melt, at 10 K/ps from 1,900 to 700 K, at no pressure. r²SCAN relaxed the cells to zero pressure, though a cube keeps a shear stress of about 1 GPa, and aged them: it put a vacancy (neutral, and +2) or a proton at each O, or a hydride beside each metal atom, relaxed, undid that and relaxed again, and kept any form that was over 0.04 eV lower with no O–O or metal–metal bond. A wider search can still find lower ones. A sputtered or ALD film isn't made so, and its structure may differ.", "known_errors": "At three sites in r²SCAN with a whole hole, a 3×3×3 mesh in place of the four k-points changed the cross-section by 1% on average, and moved the edge and peaks by at most 0.1 eV, though a faint peak can come or go. No larger cell was tried, and no second code has repeated a spectrum.", "lab_check": "Six measured peaks of crystalline β-Ga₂O₃, In₂O₃ and Mg(OH)₂ were compared with our nearest ones. On the scale that we had fixed beforehand, from the highest peaks of ZnO and MgO, r²SCAN's with a whole hole were 1.0 eV off on average, or 30% of the peaks' spacing, which misses our bar of 15%. That matched different peaks of MgO, so after seeing the spectra we set the scale here on ZnO alone. On it the miss is 0.5 eV (15%) with a whole hole in either functional, which is no fresh test. Half a hole does as well on the oxides, but gives no separate first peak in the hydroxide. The heights weren't checked, and we found no measured spectrum of a film like these or of a defect.", "series": "O K edges: oxygen vacancies in amorphous In–Ga oxide (In:Ga = 1:2)", "cell": {"name": "cell 5, site 92", "atoms_with_no_defect": "In24 Ga48 O108", "side_Å": 13.04, "film's_density_g/cm³": 5.82}, "charge": "+2", "metals_about_the_vacant_site_in_the_perfect_film": "In2Ga", "atoms_within_4_Å_of_the_defect_or_described_below,_by_their_numbers_in_this_cell,_xyz_in_Å": "the vacant site: 0.00 0.00 0.00; Ga 24: 1.43 0.67 -1.40; O 105: 0.22 -0.70 -2.04; In 21: 1.10 -1.52 1.14; O 135: 0.93 2.11 -0.34; O 168: 2.35 -0.26 -0.01; In 15: -1.09 2.13 0.25; O 86: -2.71 0.75 0.42; Ga 33: -0.55 -2.30 -1.62; O 114: 0.53 -2.91 -0.28; O 148: -0.96 -2.10 1.89; O 120: -0.43 2.10 2.27; O 151: 1.41 -0.23 2.78; O 99: -2.25 -2.10 -0.88; O 130: -1.86 2.18 -1.70; Ga 26: 1.21 1.54 2.76; O 91: 0.45 1.57 -3.01; Ga 51: -2.41 -2.65 0.85; Ga 59: -3.28 1.03 -1.37; Ga 30: -0.13 -0.04 -3.85; O 85: 2.75 2.17 1.81; O 122: 2.96 1.02 -2.44", "O": "atom 105", "is": "the most changed O within 4 Å", "neighbours_(and_how_many_O_each_metal_has)": "Ga at 1.82 Å (4 O), Ga at 1.94 Å (5 O), Ga at 1.96 Å (5 O)", "from_the_defect_Å": 2.17, "in_the_perfect_film": "Ga at 1.82 Å (4 O), Ga at 1.93 Å (5 O), Ga at 2.01 Å (5 O)", "moved_from_there_Å": 0.56, "initial-state_shift_in_r²SCAN_eV": 0.1, "of_which_the_change_from_the_perfect_film_eV": 0.38, "absorption_in_the_perfect_film": {"cross-section_in_Mb_at_every_0.5_eV_from_528_eV": {"r²SCAN, whole hole": "0.00 0.00 0.00 0.00 0.00 0.00 0.01 0.04 0.11 0.25 0.48 0.83 1.17 1.25 1.02 0.73 0.62 0.62 0.65 0.64 0.63 0.69 0.73 0.72 0.71 0.72 0.72 0.69 0.62 0.49 0.40 0.37 0.33 0.32 0.33 0.34 0.36 0.36 0.34 0.35 0.40", "r²SCAN, half a hole": "0.00 0.00 0.00 0.00 0.00 0.01 0.03 0.06 0.10 0.19 0.34 0.61 0.97 1.27 1.21 0.94 0.79 0.76 0.72 0.63 0.64 0.76 0.84 0.85 0.87 0.90 0.93 0.94 0.82 0.65 0.56 0.48 0.42 0.39 0.40 0.42 0.41 0.39 0.39 0.43 0.50", "LAK, whole hole": "0.00 0.00 0.00 0.00 0.00 0.00 0.02 0.05 0.12 0.27 0.51 0.84 1.15 1.21 0.99 0.72 0.62 0.61 0.61 0.60 0.59 0.63 0.68 0.69 0.68 0.68 0.67 0.65 0.61 0.50 0.40 0.36 0.33 0.32 0.33 0.34 0.36 0.35 0.33 0.35 0.41"}, "peaks_in_eV_(and_Mb)": {"r²SCAN, whole hole": "534.3 (1.26), 539.0 (0.73)", "r²SCAN, half a hole": "534.7 (1.29), 541.3 (0.95)", "LAK, whole hole": "534.3 (1.22), 539.4 (0.69)"}, "edge_eV": {"r²SCAN, whole hole": 532.51, "r²SCAN, half a hole": 532.74, "LAK, whole hole": 532.45}, "mean_energy_eV": {"r²SCAN, whole hole": 538.87, "r²SCAN, half a hole": 539.27, "LAK, whole hole": 538.85}}, "absorption_with_the_defect": {"cross-section_in_Mb_at_every_0.5_eV_from_528_eV": {"r²SCAN, whole hole": "0.00 0.00 0.00 0.00 0.00 0.00 0.01 0.03 0.10 0.20 0.32 0.49 0.77 1.14 1.32 1.23 0.99 0.86 0.90 0.91 0.76 0.60 0.55 0.55 0.57 0.57 0.58 0.55 0.47 0.38 0.33 0.32 0.31 0.32 0.33 0.37 0.42 0.41 0.36 0.38 0.44", "r²SCAN, half a hole": "0.00 0.00 0.00 0.00 0.00 0.01 0.02 0.07 0.13 0.19 0.24 0.33 0.54 0.86 1.06 1.12 1.15 1.24 1.25 1.14 0.90 0.77 0.71 0.68 0.72 0.78 0.81 0.75 0.61 0.50 0.43 0.41 0.40 0.40 0.41 0.46 0.46 0.40 0.40 0.44 0.50", "LAK, whole hole": "0.00 0.00 0.00 0.00 0.00 0.00 0.01 0.04 0.11 0.21 0.33 0.50 0.77 1.14 1.31 1.20 0.96 0.85 0.88 0.85 0.70 0.56 0.50 0.51 0.54 0.55 0.55 0.53 0.46 0.39 0.34 0.32 0.31 0.31 0.33 0.37 0.41 0.41 0.36 0.38 0.44"}, "peaks_in_eV_(and_Mb)": {"r²SCAN, whole hole": "535.0 (1.32), 537.3 (0.93), 546.2 (0.43)", "r²SCAN, half a hole": "536.8 (1.25), 540.9 (0.81), 545.7 (0.47)", "LAK, whole hole": "535.0 (1.31), 541.0 (0.55), 546.2 (0.42)"}, "edge_eV": {"r²SCAN, whole hole": 532.73, "r²SCAN, half a hole": 533.07, "LAK, whole hole": 532.67}, "mean_energy_eV": {"r²SCAN, whole hole": 538.84, "r²SCAN, half a hole": 539.25, "LAK, whole hole": 538.81}}, "change_from_the_perfect_film_eV": {"edge": {"r²SCAN, whole hole": 0.22, "r²SCAN, half a hole": 0.33, "LAK, whole hole": 0.22}, "mean energy": {"r²SCAN, whole hole": -0.03, "r²SCAN, half a hole": -0.02, "LAK, whole hole": -0.04}}, "run_times": ["r²SCAN ground state, with core levels and field gradients, in VASP, 2 runs (179 to 180 atoms): 662 to 714 s each on 16 vCPUs (AMD EPYC, Intel Xeon).", "r²SCAN single point with a core hole, and its absorption at that density, in VASP, 2 runs (179 to 180 atoms): 1,867 to 2,052 s each on 16 vCPUs (AMD EPYC, Intel Xeon).", "r²SCAN single point with half a core hole, and its absorption at that density, in VASP, 2 runs (179 to 180 atoms): 2,305 to 2,323 s each on 16 vCPUs (AMD EPYC, Intel Xeon).", "LAK single point with a core hole, and its absorption at that density, in VASP, 2 runs (179 to 180 atoms): 2,630 to 2,958 s each on 16 vCPUs (AMD EPYC).", "LAK ground state, with core levels and field gradients, in VASP, 2 runs (179 to 180 atoms): 1,024 to 1,057 s each on 16 vCPUs (AMD EPYC)."]}